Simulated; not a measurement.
{"formula": "La2IrSn3", "space_group": "Cm", "property": "Bader charges", "method": {"name": "r²SCAN, with Bader's analysis of the density", "program": "our DFT code", "known_error": "In our tests on over 100 crystals, our DFT code's and VASP's mean charges of an element differed by 0.01 e in the median, and by about 0.3 e at most, in perchlorates, where our DFT code's match a calculation with all the electrons."}, "notes": ["Sites are numbered by element in the order of the structure's list, and are given only where an element's atoms differ by 0.05 e or more.", "A Bader charge is not an oxidation state: in a salt it's usually smaller, and in an alloy it also counts how the atoms share the space.", "Our own script averages the atoms' charges, and gives any maximum of the density on a bond between two like atoms of a non-metal or metalloid to those atoms.", "Electrons between the atoms, as in an electride, count as an atom's unless the density has a maximum there.", "The values leave out spin–orbit coupling."], "values": {"mean_charges_e": {"La": 1.41, "Ir": -1.61, "Sn": -0.4}, "charges_of_unlike_sites_e": {"Sn1": -0.52, "Sn2": -0.56, "Sn3": -0.13}, "mean_basin_volumes_Å3": {"La": 23.9, "Ir": 28.0, "Sn": 27.8}}, "structure": {"cell": {"a": 11.528, "b": 4.764, "c": 7.621, "beta": 130.49}, "sites": [["La", "2a", 0, 0, 0], ["La", "2a", 0.1273, 0, 0.6071], ["Ir", "2a", 0.3771, 0, 0.5806], ["Sn", "2a", 0.3812, 0, 0.222], ["Sn", "2a", 0.6745, 0, 0.9395], ["Sn", "2a", 0.7512, 0, 0.418]], "relaxed_in": "r²SCAN", "starting_structure": "a calculated one from the Alexandria database"}, "ground_state": {"method": "r²SCAN", "program": "our DFT code", "energy_above_hull_meV_per_atom": 80, "magnetic_order": "none"}, "run_times": {"this_property": ["Our DFT code, r²SCAN single point with Bader charges (6 atoms, 576 k-points): 49 s on 4 vCPUs (AMD EPYC)."]}}